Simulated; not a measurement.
{"formula": "Y10In3Bi3", "space_group": "P-62m", "property": "magnetic moments under pressure", "method": {"name": "r²SCAN, from cells of slightly less and more volume with the shape and atoms relaxed, at 0 K", "program": "dft", "known_error": "In our tests of r²SCAN on three strongly magnetic metals, the net moment's fall with pressure was within 12% of the measured one in two of them, but three times too small in YFe₂, and in 29 crystals whose d ln m/d ln V was 1 or more, another meta-GGA found no magnetic order in half, and typically differed by a factor of two in the rest."}, "notes": ["The values leave out spin–orbit coupling."], "caution": "The crystal's structure or ground state is in some doubt; see the notes after the results.", "structure": {"cell": {"a": 9.032, "c": 6.636}, "sites": [["Y", "3f", 0.2385, 0, 0], ["Y", "3g", 0.762, 0, 0.5], ["Y", "4h", "1/3", "2/3", 0.2425], ["In", "3f", 0.6064, 0, 0], ["Bi", "3g", 0.3951, 0, 0.5]], "relaxed_in": "r²SCAN", "starting_structure": "a calculated one from the Alexandria database"}, "values": {"log_moment_slope_with_log_volume": 2.52, "hydrostatic_bulk_modulus_GPa": 60.0}, "ground_state": {"method": "r²SCAN", "program": "dft", "energy_above_hull_meV_per_atom": 0, "magnetic_order": "ferromagnetic", "kind_of_order_is_decided_in_this_method": false}, "notes_on_the_results": {"notes": ["With 2% less and more volume (steps of 0.02 in ln V), and the shape and atoms relaxed, in the same magnetic order, the pressure changes by +1.25 and −1.15 GPa, which is a bulk modulus of 60.0 GPa. Each 1% of volume changes a by 0.28% and c by 0.45%.", "The integral of the spin density's size, which is 0.10 μB per atom, changes by −5.18% when squeezed and by +4.92% when stretched, so d ln m/d ln V is 2.52. The net moment changes by −0.059 and +0.055 μB per formula unit.", "The remaining notes are on the crystal's structure and ground state.", "The magnetic order is undecided, since the lowest states are too close to rank with confidence. DFT often gives a metal weak moments that the real one lacks, so this one's may not be real."]}, "run_times": {"this_property": ["r²SCAN relaxation in a fixed cell, 5 runs (16 atoms, 288 k-points, spin-polarised): from 1.7 min (1 step) to 7.9 min (4 steps) on 16 vCPUs (Intel Xeon), summing to 21 min."]}}